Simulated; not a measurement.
{"formula": "VMnRuGe", "space_group": "F-43m", "property": "Bader charges", "method": {"name": "r²SCAN, with Bader's analysis of the density", "program": "our DFT code", "known_error": "In our tests on over 100 crystals, our DFT code's and VASP's mean charges of an element differed by 0.01 e in the median, and by about 0.3 e at most, in perchlorates, where our DFT code's match a calculation with all the electrons."}, "notes": ["A Bader charge is not an oxidation state: in a salt it's usually smaller, and in an alloy it also counts how the atoms share the space.", "Our own script averages the atoms' charges, and gives any maximum of the density on a bond between two like atoms of a non-metal or metalloid to those atoms.", "Electrons between the atoms, as in an electride, count as an atom's unless the density has a maximum there."], "structure": {"cell": {"a": 5.85}, "sites": [["V", "4a", 0, 0, 0], ["Mn", "4c", 0.25, 0.25, 0.25], ["Ru", "4d", 0.75, 0.75, 0.75], ["Ge", "4b", 0.5, 0.5, 0.5]], "relaxed_in": "r²SCAN", "starting_structure": "a calculated one from the Open Quantum Materials Database"}, "values": {"mean_charges_e": {"V": 1.07, "Mn": -0.01, "Ru": -0.94, "Ge": -0.12}, "mean_basin_volumes_Å3": {"V": 9.2, "Mn": 11.4, "Ru": 16.2, "Ge": 13.2}}, "ground_state": {"method": "r²SCAN", "program": "our DFT code", "energy_above_hull_meV_per_atom": 76, "magnetic_order": "none"}, "run_times": {"this_property": ["Our DFT code, r²SCAN single point with Bader charges (4 atoms, 16×16×16 k-mesh): 14 s on 4 vCPUs (AMD EPYC)."]}}